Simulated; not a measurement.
{"title": "Selective deposition: binding and first reactions of MoO₂Br₂ [dibromodioxomolybdenum] on Si(100)-(2×1), with one H on each dimer atom", "notation": "A star marks what is bound to the surface. ·H marks a molecule or ligand that has taken up a hydrogen.", "series": [{"series": "Selective deposition: MoO₂Br₂ [dibromodioxomolybdenum] on each surface", "what_changes": "the surface"}, {"series": "Selective deposition: each precursor on Si(100)-(2×1), with one H on each dimer atom", "what_changes": "the precursor"}], "method": {"slab": "The slab was cut from the bulk crystal, with 7 atomic layers and an H-capped back. The lowest 2 layers and their H are held. For this record DFT relaxed all but the 32 held atoms of the slab's 80 (Si₅₆H₂₄), in a periodic cell of 10.87 by 10.87 Å at 90° (1.18 nm²) that is 30 Å high.", "dft": "Plane-wave PAW DFT, with a cutoff of 540 eV (around which the plane waves fade out), a 2×2 mesh of k-points shifted from Γ by 0.5 and 0.5 of a step, Gaussian smearing of 0.01 eV and a dipole correction. Each gas is one molecule in a box, at the same cutoff. Structures were converged on r²SCAN+rVV10's own forces, to 0.03 eV/Å unless a doubt says otherwise, by our optimiser, in which a learned potential only chooses the next point. Each energy is then a single point with a search for lower electronic states, magnetic ones included. The values in HSE06-D3(BJ), optB88-vdW and rev-vdW-DF2 are such single points on r²SCAN+rVV10's structures, and not those methods' own minima or saddles. ωB97M-V was run only where r²SCAN+rVV10 gives the slab a gap of over 1.2 eV in all the states concerned.", "search_for_poses": "Poses of the whole molecule were proposed by the learned potential PET-MAD-S 1.6.0 and another learned potential, from 208 starts and by brief heating. DFT relaxed 7 of the lowest. The bound state is the lowest that stayed whole, of those and of the reactions' own starts, and a lower one may exist.", "search_for_reactions": "The sorts of reaction were chosen by rule, from the molecule's groups and the face's sites. Each was searched with the potential PET-MAD (PET-MAD-S 1.6, learned from r²SCAN without spin), with D3(BJ) added, from many docked starts at a few sites of each kind and from the lowest poses, by climbing from half-made bonds and by driving them. A second search with a learned potential proposed further paths. DFT followed the likeliest paths of the likeliest sorts, going by their tops and by how firmly their products are held. A product is its own path's, and a lower one may lie at another site. A saddle has a negative curvature in DFT, and was followed down on both sides. No barrier was searched for between the gas, the bound state and a path's own start. A lower path, or another reaction altogether, may exist.", "warnings": "The optimiser's points go through the program's interface for dynamics, which can warn of a trajectory's energy whenever the search jumps to an unrelated structure. A real change of electronic state at a given structure shows against its single point, and is then listed as a doubt.", "states": "All of these are r²SCAN+rVV10's, unless a key names another method. An atom's number is its place in the cell, and a bonded neighbour is any atom within about 1.3 times the sum of the covalent radii, which at a saddle can be a mere contact. Energies count from the surface before the step, with any arriving gas far away. An imaginary wavenumber is from DFT's curvature along a direction that the optimiser's model gave, so its size is a lower limit. Bader's charges are left out where their basins were doubtful, and on a slab with covalent bonds between like atoms, where their signs can mislead. Löwdin's are on another scale, and are too positive by the electrons that their orbitals miss, as their mean shows. Atoms' moments are Hirshfeld's. A slab's gap and edges are those of the whole thin slab at its k-points, surface states and underside included, so they aren't the material's own. Those points omit Γ, so they can overstate even the slab's gap, and serve only to compare states. Where a molecule has no bound empty level, its LUMO is a state of its box. The dipole is the whole cell's, and is positive where its positive end is on top. Lists of vibrations hold the other atoms still, and so can give a smaller imaginary one. Positions are those of the molecule and the atoms that hold it, with the vacuum along +z."}, "known_errors": ["This method's transition states missed our check against measurements: r²SCAN+rVV10 put 18 of 19, mostly of small molecules on silicon and metals, lower against the gas than experiments do, and was off by 0.38 eV on average (76% of their mean size, or 3.7 decades in a rate at 250 °C), and rev-vdW-DF2 by 0.30 eV (59%). A second check judged r²SCAN+rVV10's mean errors by pass marks that we fixed beforehand. Its measurements are mostly of small molecules, and its desorptions mostly of weakly bound ones, near 200 K. The 55 free-energy barriers to desorption from metals were 22% off, mostly too high, which passes, but is no better than guessing one value for all (rev-vdW-DF2 was 30% off, mostly too low, and misses). Without Au and Ag r²SCAN+rVV10's error is 32%, which would miss. The 31 on bare oxides and graphite were 18% off, which passes (rev-vdW-DF2 was 29% off, and misses). The 20 prefactors of desorption were 1.5 decades off, mostly too high, which only just passes, but is no better than guessing one value for all. The 16 free-energy barriers to a first reaction on metals were 26% off, mostly too low, which misses (rev-vdW-DF2 was 26% off, mostly too low, and misses). The 14 free-energy barriers to a layer's decomposition on metals were 51% off, mostly too high, which misses, and is no better than guessing one value for all (rev-vdW-DF2 was 50% off, and misses). The worst was four times too high, in a perfect layer that left its fragments no free site, and 3 more layers gave no value. The 10 chances that a precursor reacts at a collision were 4.2 decades off, too high in 8, which misses, and is no better than guessing one value for all (rev-vdW-DF2 was 4.0 decades off, too high in 8, and misses). About half of those references are our estimates from the dose that saturates a face, whereas the calculation is for its best site. The 12 chances that H₂ or CH₄ reacts at a collision with a metal were 1.6 decades off, too high in 12, which passes (rev-vdW-DF2 was 1.0 decades off, too high in 10, and passes). The 43 full layers' densities were 27% off, which misses. On metals the outcome was right for 42 of 43 molecules that react on heating, and 18 of 27 that leave whole, which misses. Another 5 of its slowest cases hadn't ended. No rate was checked for a precursor of Mo, Ru or Hf, on a native oxide, or for any precursor on a layer.", "In r²SCAN+rVV10, 39 bound states moved by 0.02 eV on average (1% of the binding), and by 0.2 eV at most. The tops of 34 fastest reactions moved by 0.11 eV (11% of the barrier): four were lower by 0.1 to 0.5 eV, and three were higher, the worst by 0.8 and 1.2 eV. Once a slower reaction's top fell by 0.5 eV, which made it the fastest. Both searches share their potentials and their rules for sites, so they can miss the same path.", "Outside the rates, energies are electronic ones, extrapolated to no smearing, with no zero-point, thermal or entropy terms and no spin–orbit coupling. They hold for this slab and coverage, and the slab's size wasn't varied for this case.", "The face is one ideal slab, without steps, defects or impurities other than any that its description names, and it carries one such molecule in each cell.", "These are calculated steps on ideal slabs, and no forecast of whether or where a film grows, even where the methods agree. A rule that we built on such steps called 22 of 50 published cases of selective deposition rightly (44%), where always saying “no selectivity” gets 25.", "Our H-terminated Si(100) is taken to keep all its H, but a dimer's loss of H₂ costs only 2.2 eV on average in r²SCAN+rVV10. So a hot face has some bare dimers, whose reactions are left out, and can outweigh those that are given."], "doubts": ["This is the flat monohydride, whereas a wafer that was last cleaned in HF is rougher and richer in H."], "binding": {"value": {"quantity": "adsorption energy, which is negative where it binds. With its sign turned it's the barrier to desorption, if none lies in the way of adsorption", "eV": {"r²SCAN+rVV10": -0.46, "HSE06-D3(BJ)": -0.72, "optB88-vdW": -0.56, "rev-vdW-DF2": -0.41}, "agreement": "The slab's 4 methods with dispersion agree on the sign, and span 0.31 eV, or 67% of r²SCAN+rVV10's value."}, "relaxed_poses_above_the_lowest_in_r²SCAN+rVV10_eV": "0.00 (it reacted), 0.00 (it reacted), 0.76 (it reacted), 0.81 (it reacted), 0.95, 0.95, 1.00. These are the relaxations' own energies, before any search for a lower magnetic state.", "held_by": "no bond or hydrogen bond, going by distances", "shortest_distances_Å": {"its Mo to the face's H": 2.63}, "states": {"the surface alone": {"bonded_neighbours_Å": {"H73": "Si49 1.49", "H78": "Si54 1.49"}, "loewdin_charges_e": {"H73": -0.04, "H78": -0.04, "mean of all atoms": 0.04}, "gap_eV": {"r²SCAN+rVV10": 1.69, "HSE06-D3(BJ)": 2.12}, "band_edges_from_the_vacuum_eV": {"r²SCAN+rVV10": {"highest_filled": -5.24, "lowest_empty": -3.56}, "HSE06-D3(BJ)": {"highest_filled": -5.49, "lowest_empty": -3.37}}, "dipole_e_Å": 0.04}, "the free molecule": {"bonded_neighbours_Å": {"Mo81": "O83 1.68, O82 1.68, Br84 2.39, Br85 2.39"}, "loewdin_charges_e": {"Mo81": 1.48, "mean of all atoms": 0.04}, "homo_lumo_gap_eV": {"r²SCAN+rVV10": 3.8, "HSE06-D3(BJ)": 4.56}}, "the bound molecule": {"bonded_neighbours_Å": {"H73": "Si49 1.49", "H78": "Si54 1.50", "Mo81": "O83 1.67, O82 1.69, Br85 2.40, Br84 2.41"}, "loewdin_charges_e": {"H73": -0.07, "H78": -0.11, "Mo81": 1.46, "mean of all atoms": 0.04}, "gap_eV": {"r²SCAN+rVV10": 0.77, "HSE06-D3(BJ)": 1.25}, "dipole_e_Å": 0.02}}, "vibrations": {"method": "r²SCAN+rVV10, harmonic, with imaginary wavenumbers written as negative", "moving_atoms": "Br2MoO2", "zero_point_energy_less_the_reactants_eV": 0.01, "wavenumbers_per_cm": [1018, 974, 380, 347, 259, 210, 194, 161, 82, 65, 47, 39, 28, 15, 15]}, "positions_Å": "Si49 14.13 4.89 14.93; Si54 10.33 8.70 14.91; H73 13.81 5.20 16.35; H78 10.66 8.38 16.33; Mo81 11.44 6.31 17.75; O82 11.04 5.69 16.23; O83 11.96 5.01 18.66; Br84 13.25 7.90 17.69; Br85 9.47 7.14 18.83"}, "reactions": [{"sort": "a reaction in which its Mo–O bond parts", "equation": "MoO₂Br₂ → MoOBr₂(H)* + O*, with what it took from the face in brackets", "reacting_bonds": {"where_the_path's_search_began": "as in a pose that reacted while it was relaxed", "bonds_to_form": ["O82–Si49", "O82–Si52"], "bonds_to_break": ["Mo81–O82"], "pairs_that_the_search_drew_together": ["Mo81–H73"], "bonds_free_to_break_or_stay": ["Si49–Si52", "Si49–H73"]}, "outcome": "Three saddles were found on the path.", "values": [{"quantity": "barrier, from the bound molecule to the highest saddle", "eV": {"r²SCAN+rVV10": 0.88, "HSE06-D3(BJ)": 0.95, "optB88-vdW": 0.89, "rev-vdW-DF2": 0.83}, "agreement": "The slab's 4 methods with dispersion span 0.12 eV, or 14% of r²SCAN+rVV10's value."}, {"quantity": "energy of the highest saddle, from the reactants apart", "eV": {"r²SCAN+rVV10": 0.41, "HSE06-D3(BJ)": 0.24, "optB88-vdW": 0.32, "rev-vdW-DF2": 0.42}, "agreement": "The slab's 4 methods with dispersion agree on the sign, and span 0.18 eV, or 44% of r²SCAN+rVV10's value."}, {"quantity": "largest rise to a saddle on the path itself, between the two states that give it in r²SCAN+rVV10", "definition": "The energy of saddle 2 less that of intermediate 2. It's the path's largest rise from a minimum to a later saddle.", "eV": {"r²SCAN+rVV10": 0.96, "HSE06-D3(BJ)": 0.83, "optB88-vdW": 1.03, "rev-vdW-DF2": 1.02}, "agreement": "The slab's 4 methods with dispersion span 0.20 eV, or 21% of r²SCAN+rVV10's value."}, {"quantity": "reaction energy with all the products on the surface, from the reactants apart", "eV": {"r²SCAN+rVV10": -1.42, "HSE06-D3(BJ)": -1.88, "optB88-vdW": -1.39, "rev-vdW-DF2": -1.2}, "agreement": "The slab's 4 methods with dispersion agree on the sign, and span 0.68 eV, or 48% of r²SCAN+rVV10's value."}], "notes": ["Where two minima follow each other on the path, the saddle between them wasn't located. They can differ in conformation or in bonding."], "states": [{"state": "the path's start", "is": "a minimum", "energy_eV": -0.34, "lengths_Å": {"O82–Si49": 3.47, "O82–Si52": 3.32, "Mo81–O82": 1.68, "Mo81–H73": 4.18, "Si49–Si52": 2.41, "Si49–H73": 1.49}}, {"state": "intermediate 1", "is": "a minimum", "energy_eV": -0.41, "lengths_Å": {"O82–Si49": 3.34, "O82–Si52": 3.5, "Mo81–O82": 1.68, "Mo81–H73": 3.52, "Si49–Si52": 2.41, "Si49–H73": 1.49}, "bonded_neighbours_Å": {"Si49": "H73 1.49, Si48 2.35, Si41 2.36, Si52 2.41", "Si52": "H76 1.49, Si43 2.36, Si44 2.36, Si49 2.41", "H73": "Si49 1.49", "Mo81": "O83 1.67, O82 1.68, Br84 2.40, Br85 2.41", "O82": "Mo81 1.68"}, "loewdin_charges_e": {"Si49": 0.16, "Si52": 0.16, "H73": -0.05, "Mo81": 1.47, "O82": -0.43, "mean of all atoms": 0.04}, "gap_eV": {"r²SCAN+rVV10": 0.87, "HSE06-D3(BJ)": 1.37}, "dipole_e_Å": -0.08}, {"state": "saddle 1", "is": "a saddle", "energy_eV": 0.41, "lengths_Å": {"O82–Si49": 1.91, "O82–Si52": 2.84, "Mo81–O82": 1.79, "Mo81–H73": 1.89, "Si49–Si52": 2.45, "Si49–H73": 1.7}, "angles_deg": {"Mo81–O82–Si49": 101, "Si52–Si49–O82": 80, "H73–Si49–O82": 76, "Mo81–O82–Si52": 144, "Si49–Si52–O82": 41}, "imaginary_wavenumber_per_cm": 54, "bonded_neighbours_Å": {"Si49": "H73 1.70, O82 1.91, Si41 2.35, Si48 2.44, Si52 2.45", "Si52": "H76 1.49, Si43 2.32, Si44 2.35, Si49 2.45", "H73": "Si49 1.70, Mo81 1.89", "Mo81": "O83 1.68, O82 1.79, H73 1.89, Br84 2.42, Br85 2.44", "O82": "Mo81 1.79, Si49 1.91"}, "loewdin_charges_e": {"Si49": 0.43, "Si52": 0.16, "H73": -0.13, "Mo81": 1.41, "O82": -0.58, "mean of all atoms": 0.04}, "gap_eV": {"r²SCAN+rVV10": 0.42, "HSE06-D3(BJ)": 0.81}, "dipole_e_Å": -0.17}, {"state": "intermediate 2", "is": "a minimum", "energy_eV": -0.69, "lengths_Å": {"O82–Si49": 1.67, "O82–Si52": 3.35, "Mo81–O82": 1.86, "Mo81–H73": 1.7, "Si49–Si52": 2.42, "Si49–H73": 3.17}, "bonded_neighbours_Å": {"Si49": "O82 1.67, Si41 2.35, Si48 2.36, Si52 2.42", "Si52": "H76 1.49, Si43 2.35, Si44 2.35, Si49 2.42", "H73": "Mo81 1.70", "Mo81": "O83 1.66, O82 1.86, H73 1.70, Br84 2.45, Br85 2.45", "O82": "Si49 1.67, Mo81 1.86"}, "loewdin_charges_e": {"Si49": 0.58, "Si52": 0.14, "H73": -0.16, "Mo81": 1.38, "O82": -0.65, "mean of all atoms": 0.04}, "gap_eV": {"r²SCAN+rVV10": 0.69, "HSE06-D3(BJ)": 1.17}, "dipole_e_Å": -0.37}, {"state": "saddle 2", "is": "a saddle", "energy_eV": 0.27, "lengths_Å": {"O82–Si49": 1.69, "O82–Si52": 3.01, "Mo81–O82": 1.91, "Mo81–H73": 1.88, "Si49–Si52": 2.73, "Si49–H73": 1.71}, "angles_deg": {"Mo81–O82–Si49": 99, "Si52–Si49–O82": 82, "H73–Si49–O82": 86, "Mo81–O82–Si52": 163, "Si49–Si52–O82": 34}, "imaginary_wavenumber_per_cm": 324, "bonded_neighbours_Å": {"Si49": "O82 1.69, H73 1.71, Si48 2.36, Si41 2.39, Si52 2.73, Mo81 2.74", "Si52": "H76 1.49, Si44 2.33, Si43 2.33, Si49 2.73", "H73": "Si49 1.71, Mo81 1.88", "Mo81": "O83 1.67, O82 1.91, H73 1.88, Br84 2.44, Br85 2.46, Si49 2.74", "O82": "Si49 1.69, Mo81 1.91"}, "loewdin_charges_e": {"Si49": 0.59, "Si52": 0.2, "H73": -0.14, "Mo81": 1.33, "O82": -0.69, "mean of all atoms": 0.04}, "moments_muB": {"cell": 0.0, "Mo81": 0.63, "Si52": -0.29}, "gap_eV": {"r²SCAN+rVV10": 0.14, "HSE06-D3(BJ)": 0.79}, "dipole_e_Å": -0.62}, {"state": "intermediate 3", "is": "a minimum", "energy_eV": 0.1, "lengths_Å": {"O82–Si49": 1.66, "O82–Si52": 3.06, "Mo81–O82": 1.95, "Mo81–H73": 2.04, "Si49–Si52": 3.46, "Si49–H73": 1.59}, "other_bonds_since_the_reactants": "Si49–Mo81 formed"}, {"state": "saddle 3", "is": "a saddle", "energy_eV": 0.12, "lengths_Å": {"O82–Si49": 1.66, "O82–Si52": 2.63, "Mo81–O82": 1.98, "Mo81–H73": 2.02, "Si49–Si52": 3.42, "Si49–H73": 1.59}, "angles_deg": {"Mo81–O82–Si49": 97, "Si52–Si49–O82": 48, "H73–Si49–O82": 93, "Mo81–O82–Si52": 159, "Si49–Si52–O82": 28}, "imaginary_wavenumber_per_cm": 17, "bonded_neighbours_Å": {"Si49": "H73 1.59, O82 1.66, Si48 2.33, Si41 2.34, Mo81 2.74", "Si52": "H76 1.49, Si44 2.31, Si43 2.32", "H73": "Si49 1.59, Mo81 2.02", "Mo81": "O83 1.66, O82 1.98, H73 2.02, Br84 2.43, Br85 2.45, Si49 2.74", "O82": "Si49 1.66, Mo81 1.98"}, "loewdin_charges_e": {"Si49": 0.68, "Si52": 0.21, "H73": -0.12, "Mo81": 1.3, "O82": -0.72, "mean of all atoms": 0.04}, "moments_muB": {"cell": 0.0, "Mo81": 0.7, "Si52": -0.46}, "gap_eV": {"r²SCAN+rVV10": 0.91, "HSE06-D3(BJ)": 1.26}, "dipole_e_Å": -0.54}, {"state": "the path's end", "is": "a minimum", "energy_eV": -1.42, "lengths_Å": {"O82–Si49": 1.65, "O82–Si52": 1.64, "Mo81–O82": 3.42, "Mo81–H73": 1.7, "Si49–Si52": 3.16, "Si49–H73": 2.03}, "bonded_neighbours_Å": {"Si49": "O82 1.65, Si41 2.37, Si48 2.37, Mo81 2.55", "Si52": "H76 1.49, O82 1.64, Si43 2.34, Si44 2.35", "H73": "Mo81 1.70", "Mo81": "O83 1.66, H73 1.70, Br84 2.42, Br85 2.42, Si49 2.55", "O82": "Si52 1.64, Si49 1.65"}, "loewdin_charges_e": {"Si49": 0.56, "Si52": 0.73, "H73": -0.09, "Mo81": 1.07, "O82": -0.79, "mean of all atoms": 0.04}, "gap_eV": {"r²SCAN+rVV10": 0.77, "HSE06-D3(BJ)": 1.35}, "dipole_e_Å": -0.11, "other_bonds_since_the_reactants": "Si49–Mo81 formed"}], "vibrations_at_its_top": {"method": "r²SCAN+rVV10, harmonic, with imaginary wavenumbers written as negative", "moving_atoms": "HBr2MoO2Si", "zero_point_energy_less_the_reactants_eV": -0.0, "wavenumbers_per_cm": [1459, 1194, 1005, 791, 703, 373, 349, 336, 311, 257, 250, 218, 198, 156, 106, 79, 57, 42, 20, 16, -48]}, "positions_Å": {"saddle 1": "Si41 4.18 6.74 13.71; Si43 3.99 1.38 13.68; Si44 6.72 4.14 13.72; Si48 1.48 4.03 13.78; Si49 3.36 4.97 15.02; Si52 4.95 3.11 14.89; H73 2.28 5.90 15.95; H76 5.33 2.72 16.28; Mo81 2.99 5.89 17.70; O82 4.29 5.23 16.67; O83 1.80 4.77 18.08; Br84 4.09 6.39 19.81; Br85 2.33 8.22 17.40", "the path's end": "Si41 4.15 6.75 13.75; Si43 4.02 1.37 13.68; Si44 6.77 4.13 13.72; Si48 1.40 4.05 13.75; Si49 3.01 5.16 15.09; Si52 5.22 2.90 14.98; H73 1.91 6.76 15.69; H76 5.84 2.28 16.18; Mo81 2.17 6.19 17.27; O82 4.07 3.96 15.49; O83 0.76 5.34 17.48; Br84 4.12 5.24 18.34; Br85 2.20 8.55 17.78"}}, {"sort": "addition of the face's Si–H to its oxo ligand", "equation": "Si–H* + MoO₂Br₂ → Si–(MoO₂Br₂·H)*", "reacting_bonds": {"where_the_path's_search_began": "at a SiH bonded to three Si, with that group's own hydrogen", "bonds_to_form": ["H73–Mo81", "O82–Si49"], "bonds_to_break": ["Si49–H73"]}, "outcome": "One saddle was found on the path.", "values": [{"quantity": "barrier, from the bound molecule to the highest saddle", "eV": {"r²SCAN+rVV10": 0.76, "HSE06-D3(BJ)": 0.84, "optB88-vdW": 0.76, "rev-vdW-DF2": 0.7}, "agreement": "The slab's 4 methods with dispersion span 0.14 eV, or 18% of r²SCAN+rVV10's value."}, {"quantity": "energy of the highest saddle, from the reactants apart", "eV": {"r²SCAN+rVV10": 0.29, "HSE06-D3(BJ)": 0.12, "optB88-vdW": 0.2, "rev-vdW-DF2": 0.29}, "agreement": "The slab's 4 methods with dispersion agree on the sign, and span 0.17 eV, or 59% of r²SCAN+rVV10's value."}, {"quantity": "reaction energy with all the products on the surface, from the reactants apart", "eV": {"r²SCAN+rVV10": -0.67, "HSE06-D3(BJ)": -0.94, "optB88-vdW": -0.73, "rev-vdW-DF2": -0.59}, "agreement": "The slab's 4 methods with dispersion agree on the sign, and span 0.35 eV, or 52% of r²SCAN+rVV10's value."}], "notes": ["Where two minima follow each other on the path, the saddle between them wasn't located. They can differ in conformation or in bonding.", "In the potential, 1 of the 28 paths that were found reached the product with no saddle."], "states": [{"state": "the saddle", "is": "a saddle", "energy_eV": 0.29, "lengths_Å": {"H73–Mo81": 1.86, "O82–Si49": 1.99, "Si49–H73": 1.65}, "angles_deg": {"Si49–H73–Mo81": 108, "H73–Si49–O82": 76}, "imaginary_wavenumber_per_cm": 86, "bonded_neighbours_Å": {"Si49": "H73 1.65, O82 1.99, Si41 2.37, Si52 2.40, Si48 2.45", "H73": "Si49 1.65, Mo81 1.86", "Mo81": "O83 1.67, O82 1.78, H73 1.86, Br84 2.42, Br85 2.47", "O82": "Mo81 1.78, Si49 1.99"}, "loewdin_charges_e": {"Si49": 0.4, "H73": -0.1, "Mo81": 1.41, "O82": -0.58, "mean of all atoms": 0.04}, "gap_eV": {"r²SCAN+rVV10": 0.7, "HSE06-D3(BJ)": 1.12}, "dipole_e_Å": -0.24}, {"state": "the path's end", "is": "a minimum", "energy_eV": -0.67, "lengths_Å": {"H73–Mo81": 1.69, "O82–Si49": 1.66, "Si49–H73": 3.22}, "bonded_neighbours_Å": {"Si49": "O82 1.66, Si48 2.36, Si41 2.36, Si52 2.41", "H73": "Mo81 1.69", "Mo81": "O83 1.66, O82 1.86, H73 1.69, Br84 2.45, Br85 2.45", "O82": "Si49 1.66, Mo81 1.86"}, "loewdin_charges_e": {"Si49": 0.59, "H73": -0.15, "Mo81": 1.38, "O82": -0.65, "mean of all atoms": 0.04}, "gap_eV": {"r²SCAN+rVV10": 0.73, "HSE06-D3(BJ)": 1.2}, "dipole_e_Å": -0.38}]}, {"sort": "a swap of its Br for the hydrogen of the face's Si–H", "equation": "Si–H* + MoO₂Br₂ → Si–Br* + MoHO₂Br", "reacting_bonds": {"where_the_path's_search_began": "at a SiH bonded to three Si", "bonds_to_form": ["Si55–Br85", "Mo81–H79"], "bonds_to_break": ["Si55–H79"], "bonds_free_to_break_or_stay": ["Mo81–Br85"]}, "outcome": "One saddle was found on the path.", "values": [{"quantity": "barrier, from the bound molecule to the highest saddle", "eV": {"r²SCAN+rVV10": 1.03, "HSE06-D3(BJ)": 0.98, "optB88-vdW": 1.01, "rev-vdW-DF2": 0.96}, "agreement": "The slab's 4 methods with dispersion span 0.07 eV, or 7% of r²SCAN+rVV10's value."}, {"quantity": "energy of the highest saddle, from the reactants apart", "eV": {"r²SCAN+rVV10": 0.57, "HSE06-D3(BJ)": 0.26, "optB88-vdW": 0.45, "rev-vdW-DF2": 0.55}, "agreement": "The slab's 4 methods with dispersion agree on the sign, and span 0.31 eV, or 54% of r²SCAN+rVV10's value."}, {"quantity": "reaction energy with all the products on the surface, from the reactants apart", "eV": {"r²SCAN+rVV10": 0.04, "HSE06-D3(BJ)": -0.35, "optB88-vdW": -0.07, "rev-vdW-DF2": 0.06}, "agreement": "The slab's 4 methods with dispersion disagree on the sign, and span 0.41 eV, about a value near zero."}, {"quantity": "reaction energy with the by-product in the gas, from the reactants apart", "eV": {"r²SCAN+rVV10": 0.56, "HSE06-D3(BJ)": 0.38, "optB88-vdW": 0.49, "rev-vdW-DF2": 0.5}, "agreement": "The slab's 4 methods with dispersion agree on the sign, and span 0.18 eV, or 32% of r²SCAN+rVV10's value."}, {"quantity": "desorption energy of the by-product, which includes the surface's relaxation afterwards, with no barrier searched for", "eV": {"r²SCAN+rVV10": 0.52, "HSE06-D3(BJ)": 0.73, "optB88-vdW": 0.55, "rev-vdW-DF2": 0.44}, "agreement": "The slab's 4 methods with dispersion agree on the sign, and span 0.29 eV, or 56% of r²SCAN+rVV10's value."}], "states": [{"state": "the saddle", "is": "a saddle", "energy_eV": 0.57, "lengths_Å": {"Si55–Br85": 2.67, "Mo81–H79": 1.82, "Si55–H79": 1.73, "Mo81–Br85": 2.64}, "angles_deg": {"H79–Si55–Br85": 69, "Mo81–Br85–Si55": 74, "Si55–H79–Mo81": 128, "Br85–Mo81–H79": 68}, "imaginary_wavenumber_per_cm": 54, "bonded_neighbours_Å": {"Si55": "H79 1.73, Si42 2.36, Si47 2.38, Si54 2.44, Br85 2.67, Mo81 3.20", "H79": "Si55 1.73, Mo81 1.82", "Mo81": "O82 1.68, O83 1.70, H79 1.82, Br84 2.44, Br85 2.64, Si55 3.20", "Br85": "Mo81 2.64, Si55 2.67"}, "loewdin_charges_e": {"Si55": 0.24, "H79": -0.15, "Mo81": 1.42, "Br85": -0.24, "mean of all atoms": 0.04}, "gap_eV": {"r²SCAN+rVV10": 1.2, "HSE06-D3(BJ)": 1.69}, "dipole_e_Å": -0.29}, {"state": "the path's end", "is": "a minimum", "energy_eV": 0.04, "lengths_Å": {"Si55–Br85": 2.28, "Mo81–H79": 1.72, "Si55–H79": 3.5, "Mo81–Br85": 3.25}, "bonded_neighbours_Å": {"Si55": "Br85 2.28, Si47 2.34, Si42 2.35, Si54 2.41", "H79": "Mo81 1.72", "Mo81": "O82 1.68, O83 1.69, H79 1.72, Br84 2.44", "Br85": "Si55 2.28"}, "loewdin_charges_e": {"Si55": 0.28, "H79": -0.22, "Mo81": 1.41, "Br85": -0.16, "mean of all atoms": 0.04}, "gap_eV": {"r²SCAN+rVV10": 1.65, "HSE06-D3(BJ)": 2.09}, "dipole_e_Å": -0.46}, {"state": "the surface after the step", "is": "a minimum", "lengths_Å": {"Si55–Br85": 2.25}, "bonded_neighbours_Å": {"Si55": "Br85 2.25, Si47 2.35, Si42 2.35, Si54 2.41", "Br85": "Si55 2.25"}, "loewdin_charges_e": {"Si55": 0.29, "Br85": -0.2, "mean of all atoms": 0.04}, "gap_eV": {"r²SCAN+rVV10": 1.67, "HSE06-D3(BJ)": 2.1}, "band_edges_from_the_vacuum_eV": {"r²SCAN+rVV10": {"highest_filled": -5.45, "lowest_empty": -3.78}, "HSE06-D3(BJ)": {"highest_filled": -5.7, "lowest_empty": -3.6}}, "dipole_e_Å": -0.1}]}, {"sort": "scission of its Mo–Br bond", "equation": "MoO₂Br₂ → MoO₂Br* + Br*, opening one of the face's Si–Si bonds", "reacting_bonds": {"where_the_path's_search_began": "with the molecule's Mo brought to a SiH bonded to three Si, and its Br to a SiH bonded to three Si, across the bond between those", "bonds_to_form": ["Mo81–Si49", "Br84–Si52"], "bonds_to_break": ["Mo81–Br84", "Si49–Si52"]}, "outcome": "One saddle was found on the path. Another proposed path has a saddle 0.61 eV lower in r²SCAN+rVV10, but was passed over, as its product was poorer or its other stages higher or not found.", "values": [{"quantity": "barrier, from the bound molecule to the highest saddle", "eV": {"r²SCAN+rVV10": 1.79, "HSE06-D3(BJ)": 1.78, "optB88-vdW": 1.72, "rev-vdW-DF2": 1.66}, "agreement": "The slab's 4 methods with dispersion span 0.13 eV, or 7% of r²SCAN+rVV10's value."}, {"quantity": "energy of the highest saddle, from the reactants apart", "eV": {"r²SCAN+rVV10": 1.33, "HSE06-D3(BJ)": 1.07, "optB88-vdW": 1.16, "rev-vdW-DF2": 1.25}, "agreement": "The slab's 4 methods with dispersion agree on the sign, and span 0.26 eV, or 20% of r²SCAN+rVV10's value."}, {"quantity": "reaction energy with all the products on the surface, from the reactants apart", "eV": {"r²SCAN+rVV10": 0.15, "HSE06-D3(BJ)": -0.21, "optB88-vdW": 0.0, "rev-vdW-DF2": 0.17}, "agreement": "The slab's 4 methods with dispersion disagree on the sign, and span 0.38 eV, or 253% of r²SCAN+rVV10's value."}], "states": [{"state": "the saddle", "is": "a saddle", "energy_eV": 1.33, "lengths_Å": {"Mo81–Si49": 2.81, "Br84–Si52": 2.48, "Mo81–Br84": 2.72, "Si49–Si52": 2.79}, "angles_deg": {"Br84–Mo81–Si49": 75, "Si52–Si49–Mo81": 88, "Mo81–Br84–Si52": 97, "Si49–Si52–Br84": 79}, "imaginary_wavenumber_per_cm": 130, "bonded_neighbours_Å": {"Si49": "H73 1.59, Si41 2.34, Si48 2.35, Si52 2.79, Mo81 2.81", "Si52": "H76 1.51, Si43 2.35, Si44 2.38, Si49 2.79, Br84 2.48", "Mo81": "O82 1.69, O83 1.69, H73 1.97, Br85 2.46, Br84 2.72, Si49 2.81", "Br84": "Si52 2.48, Mo81 2.72"}, "loewdin_charges_e": {"Si49": -0.03, "Si52": 0.29, "Mo81": 1.41, "Br84": -0.16, "mean of all atoms": 0.04}, "gap_eV": {"r²SCAN+rVV10": 0.9, "HSE06-D3(BJ)": 1.36}, "dipole_e_Å": -0.42, "other_bonds_since_the_reactants": "H73–Mo81 formed"}, {"state": "the path's end", "is": "a minimum", "energy_eV": 0.15, "lengths_Å": {"Mo81–Si49": 2.57, "Br84–Si52": 2.23, "Mo81–Br84": 3.57, "Si49–Si52": 4.41}, "bonded_neighbours_Å": {"Si49": "H73 1.52, Si41 2.35, Si48 2.36, Mo81 2.57", "Si52": "H76 1.49, Br84 2.23, Si43 2.33, Si44 2.36", "Mo81": "O82 1.68, O83 1.68, Br85 2.40, Si49 2.57", "Br84": "Si52 2.23"}, "loewdin_charges_e": {"Si49": -0.08, "Si52": 0.4, "Mo81": 1.38, "Br84": -0.16, "mean of all atoms": 0.04}, "gap_eV": {"r²SCAN+rVV10": 1.26, "HSE06-D3(BJ)": 1.81}, "dipole_e_Å": -0.36}]}], "other_sorts_that_were_searched": [{"sort": "exchange of its Br with the face's Si–H", "equation": "Si–H* + MoO₂Br₂ → Si–MoO₂Br* + HBr", "outcome": "The potential ranked it behind those above, so DFT didn't follow it."}], "rates": {"about": "Rates are by transition-state theory, from each named method's energies on r²SCAN+rVV10's structures, with a value for each temperature. The spread is the range of the methods' logarithms. rev-vdW-DF2 and optB88-vdW are close kin, so their agreement shows little. Gases are ideal, with their translation, rigid rotation, symmetry number and spin. Calculated vibrations are r²SCAN+rVV10's harmonic ones, of the whole molecule and of the surface's light atoms that it engages. A small imaginary one counts as real, and any under 50 cm⁻¹ is raised to that. Estimated vibrations come from a rule of ours, which turns a gas's rigid motions into soft vibrations and is fitted to calculated ones, so their prefactors are only typical ones. On 919 calculated states, most of them outside that fit, it misses the free energy's thermal part by 12% on average (about 13-fold in a rate at 280 °C), and by far more with bulky ligands, so it's shifted to match a like calculated state where there is one. Every site is taken to cover 0.2 nm², to match the calculated one, to ignore its neighbours and to trap each molecule that strikes it while it's empty. Desorption follows from that by detailed balance. “At once” marks a constant over kT/h, about 10¹³ s⁻¹, where this theory fails and no spread is given. A reaction's rate is how fast an unreacted site is converted for good, if that were its only reaction. A product can fall back until its by-product leaves, or until a further step uses it up, which is assumed to take a second. Only the time that a site spends unreacted is counted, so a rate can exceed that step's. The rate includes the wait for a molecule, so it can't exceed the collisions, and methods that all reach that limit may still differ on the barrier. Tunnelling, other conformers and a weakly bound molecule's free gliding are left out, so the spread isn't the whole error. These are single steps on an ideal face, and not rates of growth.", "celsius": [150, 250, 350, 450], "gas_pressure_Pa": 10, "log10_collisions_with_a_site_per_second": [4.2, 4.1, 4.1, 4.1], "the_whole_molecule": {"vibrations": "calculated", "entropy_of_adsorption_J_per_mol_K_at_250_C_and_1_bar": -173, "desorption": {"log10_rate_constant_per_second": {"r²SCAN+rVV10": [12.7, "at once", "at once", "at once"], "rev-vdW-DF2": ["at once", "at once", "at once", "at once"], "optB88-vdW": [11.5, 12.6, "at once", "at once"], "HSE06-D3(BJ)": [9.7, 11.1, 12.0, 12.7]}}, "log10_share_of_sites_taken_if_it_did_not_react": {"r²SCAN+rVV10": [-8.5, -9.4, -10.0, -10.4], "rev-vdW-DF2": [-9.2, -9.9, -10.4, -10.7], "optB88-vdW": [-7.3, -8.5, -9.2, -9.7], "HSE06-D3(BJ)": [-5.5, -7.0, -7.9, -8.6], "spread": [3.7, 2.9, 2.5, 2.1]}}, "reactions": [{"equation": "MoO₂Br₂ → MoOBr₂(H)* + O*, with what it took from the face in brackets", "vibrations": "calculated", "over_its_transition_state_from_the_bound_molecule": {"log10_prefactor_per_second_at_250_C": 11.8, "arrhenius_activation_energy_eV_at_250_C": {"r²SCAN+rVV10": 0.85, "rev-vdW-DF2": 0.8, "optB88-vdW": 0.86, "HSE06-D3(BJ)": 0.93}, "log10_rate_constant_per_second": {"r²SCAN+rVV10": [1.7, 3.6, 4.9, 5.9], "rev-vdW-DF2": [2.2, 4.1, 5.3, 6.2], "optB88-vdW": [1.5, 3.5, 4.8, 5.8], "HSE06-D3(BJ)": [0.8, 2.9, 4.3, 5.4], "spread": [1.4, 1.2, 1.0, 0.8]}}, "log10_reverse_rate_constant_per_second": {"r²SCAN+rVV10": [-8.9, -4.8, -2.0, 0.0], "rev-vdW-DF2": [-6.3, -2.7, -0.3, 1.5], "optB88-vdW": [-7.4, -3.6, -1.0, 0.9], "HSE06-D3(BJ)": [-12.3, -7.6, -4.3, -2.0], "spread": [6.0, 4.9, 4.0, 3.5]}, "log10_chance_that_a_colliding_molecule_reacts_before_it_leaves": {"r²SCAN+rVV10": [-11.0, -9.9, -9.1, -8.9], "rev-vdW-DF2": [-11.1, -10.0, -9.4, -10.1], "optB88-vdW": [-10.0, -9.1, -8.5, -8.8], "HSE06-D3(BJ)": [-9.0, -8.2, -7.7, -7.3], "spread": [2.1, 1.8, 1.7, 2.8]}, "log10_rate_per_site_per_second_if_it_were_the_only_reaction": {"r²SCAN+rVV10": [-6.9, -5.8, -5.1, -4.8], "rev-vdW-DF2": [-6.9, -5.8, -5.3, -6.0], "optB88-vdW": [-5.8, -4.9, -4.4, -4.8], "HSE06-D3(BJ)": [-4.8, -4.1, -3.6, -3.3], "spread": [2.1, 1.7, 1.7, 2.7]}}, {"equation": "Si–H* + MoO₂Br₂ → Si–(MoO₂Br₂·H)*", "note": "By r²SCAN+rVV10 at 150 °C its product mostly falls back, so its rate rests on the assumed further step, and would be higher if that is quicker.", "vibrations": "calculated and estimated", "over_its_transition_state_from_the_bound_molecule": {"log10_prefactor_per_second_at_250_C": 12.2, "log10_rate_constant_per_second": {"r²SCAN+rVV10": [3.3, 5.0, 6.1, 7.0], "rev-vdW-DF2": [4.0, 5.6, 6.6, 7.4], "optB88-vdW": [3.2, 4.9, 6.1, 6.9], "HSE06-D3(BJ)": [2.3, 4.2, 5.5, 6.4], "spread": [1.7, 1.4, 1.1, 1.0]}}, "log10_rate_per_site_per_second_if_it_were_the_only_reaction": {"r²SCAN+rVV10": [-7.0, -8.3, -9.1, -9.7], "rev-vdW-DF2": [-7.8, -9.0, -9.7, -10.3], "optB88-vdW": [-6.1, -7.6, -8.6, -9.3], "HSE06-D3(BJ)": [-3.8, -5.6, -6.9, -7.8], "spread": [4.0, 3.4, 2.8, 2.5]}}, {"equation": "Si–H* + MoO₂Br₂ → Si–Br* + MoHO₂Br", "vibrations": "calculated and estimated", "over_its_transition_state_from_the_bound_molecule": {"log10_prefactor_per_second_at_250_C": 12.0, "log10_rate_constant_per_second": {"r²SCAN+rVV10": [0.0, 2.3, 3.8, 5.0], "rev-vdW-DF2": [0.9, 3.0, 4.4, 5.5], "optB88-vdW": [0.2, 2.5, 4.0, 5.1], "HSE06-D3(BJ)": [0.6, 2.8, 4.3, 5.3], "spread": [0.9, 0.7, 0.6, 0.5]}}, "log10_rate_per_site_per_second_if_it_were_the_only_reaction": {"r²SCAN+rVV10": [-8.6, -7.1, -6.1, -5.4], "rev-vdW-DF2": [-8.3, -6.9, -6.0, -5.3], "optB88-vdW": [-7.1, -6.0, -5.2, -4.6], "HSE06-D3(BJ)": [-4.9, -4.2, -3.7, -3.3], "spread": [3.7, 2.9, 2.4, 2.1]}}, {"equation": "MoO₂Br₂ → MoO₂Br* + Br*, opening one of the face's Si–Si bonds", "note": "By r²SCAN+rVV10 at 250 °C its product mostly falls back, so its rate rests on the assumed further step, and would be higher if that is quicker.", "vibrations": "calculated and estimated", "over_its_transition_state_from_the_bound_molecule": {"log10_prefactor_per_second_at_250_C": 12.2, "log10_rate_constant_per_second": {"r²SCAN+rVV10": [-9.7, -5.5, -2.7, -0.6], "rev-vdW-DF2": [-8.1, -4.2, -1.6, 0.3], "optB88-vdW": [-8.9, -4.8, -2.1, -0.1], "HSE06-D3(BJ)": [-9.5, -5.4, -2.6, -0.5], "spread": [1.6, 1.3, 1.1, 0.9]}}, "log10_rate_per_site_per_second_if_it_were_the_only_reaction": {"r²SCAN+rVV10": [-18.2, -16.5, -16.0, -15.7], "rev-vdW-DF2": [-17.6, -16.7, -16.2, -15.9], "optB88-vdW": [-16.3, -15.1, -14.9, -14.7], "HSE06-D3(BJ)": [-15.1, -13.2, -13.2, -13.2], "spread": [3.1, 3.5, 3.0, 2.7]}}]}, "run_times": ["placing of the adsorbate's starts, by geometry alone: 3 s on 4 vCPUs (Intel Xeon).", "relaxations with a learned potential, and not DFT, 2 runs (85 atoms): 2 to 18 s each on one shared H100.", "anneals by molecular dynamics, and relaxations with a learned potential, and not DFT, 5 runs (80 to 85 atoms): 24 to 92 s each on one shared H100.", "search for poses with the learned potential PET-MAD-S 1.6.0 and D3 (85 atoms): 705 s on 16 vCPUs (AMD EPYC).", "r²SCAN+rVV10 relaxation, with the learned potential PET-MAD choosing the steps, 16 runs (80 to 85 atoms): 31 to 179 s each on 16 vCPUs (AMD EPYC, Intel Xeon).", "r²SCAN+rVV10 single point, with a search for lower electronic states, 32 runs (80 to 85 atoms): 61 to 765 s each on 16 vCPUs (AMD EPYC, Intel Xeon).", "r²SCAN+rVV10 relaxation of a molecule in the DFT code, with the learned potential PET-MAD choosing the steps, 2 runs (5 atoms): 19 to 50 s each on 8 vCPUs (AMD EPYC, Intel Xeon).", "r²SCAN+rVV10 single point of a molecule in the DFT code, with a search for lower electronic states, 2 runs (5 atoms): 52 to 58 s each on 8 vCPUs (Intel Xeon).", "search for the step's paths with the learned potential PET-MAD and D3(BJ), 4 runs (85 atoms): 521 to 2,171 s each on 32 vCPUs (AMD EPYC, Intel Xeon).", "first guesses at the step's saddles with the learned potential PET-MAD and D3(BJ), 4 runs (85 atoms): 183 to 338 s each on 16 vCPUs (AMD EPYC).", "searches for saddles and their ends with a learned potential, and not DFT, 12 runs (85 atoms): 10 to 188 s each on one shared H100.", "turning groups about their bonds, with no energies, 4 runs: 2 to 3 s each on 4 vCPUs (Intel Xeon).", "checks of the proposed structures with the learned potential PET-MAD and D3(BJ), 4 runs (85 atoms): 74 to 98 s each on 8 vCPUs (AMD EPYC).", "r²SCAN+rVV10 search for saddles and their ends in the DFT code, with the learned potential PET-MAD choosing the steps, 5 runs (85 atoms): 840 to 4,493 s each on 32 vCPUs (AMD EPYC, Intel Xeon).", "rev-vdW-DF2 single point of a molecule in the DFT code, with a search for lower electronic states, 2 runs (5 atoms): 26 to 126 s each on 8 vCPUs (AMD EPYC, Intel Xeon).", "optB88-vdW single point of a molecule in the DFT code, with a search for lower electronic states, 2 runs (5 atoms): 45 to 125 s each on 8 vCPUs (Intel Xeon).", "HSE06-D3(BJ) single point of a molecule in the DFT code, with a search for lower electronic states, 2 runs (5 atoms): 53 to 111 s each on 8 vCPUs (Intel Xeon).", "rev-vdW-DF2 single point, with a search for lower electronic states, 2 runs (80 to 85 atoms): 41 to 297 s each on 16 vCPUs (AMD EPYC, Intel Xeon).", "optB88-vdW single point, with a search for lower electronic states, 2 runs (80 to 85 atoms): 34 to 69 s each on 16 vCPUs (AMD EPYC).", "HSE06-D3(BJ) single point, with a search for lower electronic states (80 atoms): 20 s on one H200.", "rev-vdW-DF2 single points on 3 structures in the DFT code, with a search for lower electronic states, 2 runs (85 atoms): 143 to 286 s each on 16 vCPUs (AMD EPYC, Intel Xeon).", "optB88-vdW single points on 3 structures in the DFT code, with a search for lower electronic states, 2 runs (85 atoms): 182 to 508 s each on 16 vCPUs (AMD EPYC, Intel Xeon).", "HSE06-D3(BJ) single points on 3 structures in the DFT code, with a search for lower electronic states (85 atoms): 49 s on one H100.", "HSE06-D3(BJ) single points on 3 structures in the DFT code, with a search for lower electronic states (85 atoms): 1,427 s on 16 vCPUs (Intel Xeon).", "rev-vdW-DF2 single points on 4 structures in the DFT code, with a search for lower electronic states (85 atoms): 263 s on 16 vCPUs (AMD EPYC).", "optB88-vdW single points on 4 structures in the DFT code, with a search for lower electronic states (85 atoms): 194 s on 16 vCPUs (AMD EPYC).", "HSE06-D3(BJ) single points on 4 structures in the DFT code, with a search for lower electronic states (85 atoms): 1,050 s on 16 vCPUs (AMD EPYC).", "rev-vdW-DF2 single points on 6 structures in the DFT code, with a search for lower electronic states (85 atoms): 564 s on 16 vCPUs (AMD EPYC).", "optB88-vdW single points on 6 structures in the DFT code, with a search for lower electronic states (85 atoms): 514 s on 16 vCPUs (AMD EPYC).", "HSE06-D3(BJ) single points on 6 structures in the DFT code, with a search for lower electronic states (85 atoms): 1,843 s on 16 vCPUs (AMD EPYC).", "r²SCAN+rVV10 force constants by finite differences in the DFT code, 10 runs (80 to 85 atoms): 107 to 950 s each on 16 vCPUs (AMD EPYC, Intel Xeon).", "r²SCAN+rVV10 force constants by finite differences in the DFT code (5 atoms): 104 s on 8 vCPUs (AMD EPYC).", "HSE06-D3(BJ) single point, with a search for lower electronic states (85 atoms): 368 s on 16 vCPUs (AMD EPYC)."]}